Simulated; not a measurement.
{"formula": "Mg2SbN3", "space_group": "Cmc2_1", "property": "point defect", "of": {"defect": "Sb on N's site", "site": ["N", "8b", 0.1606, 0.1745, 0.3893]}, "method": {"name": "DD-RSH-CAM supercell at one k-point, with the atoms held where r²SCAN left them after a search in PBEsol, and corrected for its size", "program": "VASP 6.6.1, with our DFT code for the band gap and the permittivities, and pydefect 0.10.1 for the correction", "known_error": "This sort of defect wasn't checked systematically, but donors' levels deeper than 0.1 eV were 0.4 eV from measured ones on average, and anion vacancies' 0.2 eV."}, "notes": ["VASP then ran DD-RSH-CAM on seven of the defect's structures and on the perfect cell, with the atoms held. Those are the states that were stable in r²SCAN or might become so, and the hybrid hasn't tested any other charge. The valence-band top is the perfect cell's highest level, moved by r²SCAN's step from its k-point to the true top, and the gap of 3.3 eV is DD-RSH-CAM's by our DFT code. These values leave out spin–orbit coupling, which hardly changes the ground state's gap. DD-RSH-CAM's share of exact exchange falls from 100% at short range to 20% at long range, which is the inverse of the crystal's electronic permittivity, and is half way between at 0.4 Å.", "No charge more positive than +4 was calculated, though it may reach one, so a level may be missing. An electron that might trap itself beside it wasn't sought. Only the nearest neighbours are listed, so longer bonds may be left out.", "The remaining notes are on the crystal's structure and ground state.", "The gap in r²SCAN is typically 20 to 30% too narrow, by our tests."], "caution": "Some of these results are doubtful; see the notes after them.", "values": {"host_band_gap_eV": 3.33, "stable_charges": [4, 3, 2, 1, 0], "further_charges_may_be_stable": true, "transition_levels": [{"charges": "+4/+3", "above_valence_band_eV": 0.74, "below_conduction_band_eV": 2.59}, {"charges": "+3/+2", "above_valence_band_eV": 0.84, "below_conduction_band_eV": 2.49}, {"charges": "+2/+1", "above_valence_band_eV": 1.66, "below_conduction_band_eV": 1.67}, {"charges": "+1/0", "above_valence_band_eV": 1.78, "below_conduction_band_eV": 1.55}]}, "structure": {"cell": {"a": 10.257, "b": 5.897, "c": 5.357}, "sites": [["Mg", "8b", 0.1703, 0.1622, 0], ["Sb", "4a", 0, 0.3244, 0.4942], ["N", "4a", 0, 0.347, 0.8752], ["N", "8b", 0.1606, 0.1745, 0.3893]], "relaxed_in": "r²SCAN", "starting_structure": "a calculated one from the Materials Project"}, "ground_state": {"method": "r²SCAN", "program": "our DFT code", "energy_above_hull_meV_per_atom": 0, "magnetic_order": "none"}, "notes_on_the_results": {"notes": ["Charges from +4 to −2 were calculated, in a supercell of 72 atoms whose images lie 10.3 Å apart. There, at one mean-value k-point, away from Γ, VASP relaxed 26 defect structures with PBEsol, and then, with r²SCAN, the best at each charge that the defect held. A relaxation stops, often at its first step in the second functional, once it is predicted to gain under 4 meV more in the first or 8 meV in the second, and that gain is counted. One that runs out of steps may have up to 50 meV left. The size correction (after Kumagai and Oba) uses a static permittivity of 8.1 to 10.4 by axis. Of two sites it is on the one that is lowest at a charge of 0, by 0.34 eV in PBEsol. Its other charges were started only there, and on another site its levels may differ.", "As the Fermi level rises through the gap, the defect's charge goes from +4 to +3, then +2, then +1, then 0. (+4/+3) lies 0.74 eV above the valence-band top and 2.59 eV below the conduction-band bottom. (+3/+2) lies 0.84 eV above the valence-band top and 2.49 eV below the conduction-band bottom. (+2/+1) lies 1.66 eV above the valence-band top and 1.67 eV below the conduction-band bottom. (+1/0) lies 1.78 eV above the valence-band top and 1.55 eV below the conduction-band bottom. No negative state was found to be stable in the gap (though the crossing (0/−2) lies only 0.24 eV inside the conduction band).", "Counting from the valence-band top, the study from r²SCAN's energies, in HSE06's gap of 2.7 eV, has (+4/+3) at 0.46 eV; (+3/+2) at 0.79 eV; (+2/+1) at 1.23 eV; (+1/0) at 1.57 eV. That puts (+4/+3) 2.25 eV, (+3/+2) 1.91 eV, (+2/+1) 1.47 eV and (+1/0) 1.14 eV below HSE06's conduction-band bottom.", "At a charge of 0, it has 1 Sb at 2.55 Å and 3 Mg at 2.56 to 2.61 Å, where N had 1 Sb at 1.95 Å and 3 Mg at 2.08 Å, and lies 0.5 Å off the site, and one Mg atom has moved 0.9 Å away from the defect's site. At a charge of +1, with one unpaired electron and 72% of the atoms' spin on one Sb and one N, it has 3 Mg at 2.57 to 2.69 Å, 1 Sb at 2.59 Å and 1 N at 3.06 Å, where N had 1 Sb at 1.95 Å and 3 Mg at 2.08 Å, and lies 0.5 Å off the site, and one Mg atom has moved 0.9 Å away from the defect's site. At a charge of +2, it has 1 N at 2.18 Å and 1 Mg at 2.55 Å, where N had 1 Sb at 1.95 Å and 3 Mg at 2.08 Å (of which 2 Mg are now 2.71 to 2.74 Å away and 1 Sb is now 2.72 Å away), and lies 0.8 Å off the site, and 2 Mg atoms have moved 0.8 to 1.0 Å away from the defect's site. At a charge of +3, with one unpaired electron and 46% of the atoms' spin on one Sb, it has 2 N at 2.10 to 2.25 Å, where N had 1 Sb at 1.95 Å and 3 Mg at 2.08 Å (of which 3 Mg are now 2.66 to 2.83 Å away and 1 Sb is now 3.10 Å away), and lies 1.3 Å off the site, and 2 Mg atoms have moved 0.9 to 1.2 Å away from the defect's site. At a charge of +4, it has 2 N at 2.08 to 2.20 Å, where N had 1 Sb at 1.95 Å and 3 Mg at 2.08 Å (of which 3 Mg are now 2.73 to 2.83 Å away and 1 Sb is now 3.26 Å away), and lies 1.4 Å off the site, and 2 Mg atoms have moved 1.0 to 1.1 Å away from the defect's site.", "At a charge of 0, DD-RSH-CAM leaves a force of 0.9 eV/Å, net of any in the perfect cell, on an atom, so that state might gain up to some tenths of an eV by relaxing.", "The charges +3 and +1 are stable by 0.06 eV at most, which is within this method's error, so they may not all be stable.", "The remaining notes are on the crystal's structure and ground state.", "An estimate puts this formula's other structure higher. It rests on a stored DFT result in our DFT code's r²SCAN+rVV10, shifted by a fit to the scale of our DFT code's r²SCAN. Only the shift depends on a structure that a learned potential relaxed."]}, "run_times": {"this_property": ["Our DFT code, r²SCAN DFPT permittivity and Born charges with their ground state (12 atoms, 96 k-points, further k-points of its own for the field's response): 35 s on 16 vCPUs (AMD EPYC).", "Our DFT code, RPA@r²SCAN dielectric matrix at one q-point with its ground state (12 atoms, 4 k-points, 676 empty bands, 150 eV screening cutoff): 12 s on 16 vCPUs (AMD EPYC).", "Our DFT code, DD-RSH-CAM single point (12 atoms, 64 k-points): 44 s on 16 vCPUs (AMD EPYC).", "Our DFT code, DD-RSH-CAM's screened stand-in single point with band energies (12 atoms, 64 k-points, bands at 2 k-points): 58 s on 16 vCPUs (AMD EPYC).", "Our DFT code, r²SCAN single point (12 atoms, 72 k-points): 8 s on 4 vCPUs (AMD EPYC).", "Our DFT code, HSE06 single point with band energies (12 atoms, 64 k-points, bands at 2 k-points): 38 s on 16 vCPUs (AMD EPYC).", "Our DFT code, r²SCAN single point with band energies (12 atoms, 150 k-points, bands at 4 k-points): 11 s on 4 vCPUs (AMD EPYC).", "Our DFT code, r²SCAN DFPT Γ-point phonons, permittivity and Born charges with their ground state (12 atoms, 96 k-points, further k-points of its own for the field's response): 3.0 min on 4 vCPUs (Intel Xeon Platinum 8488C).", "pydefect, finite-size charge corrections, 34 runs: 1 to 4 s each on 4 vCPUs (AMD EPYC), summing to 81 s.", "Its runs, timed or not, include those on the perfect crystal, and the semilocal search for the defect's structures."]}}